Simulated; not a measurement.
{"formula": "Y2O3", "space_group": "C2/m", "property": "point defect", "of": {"defect": "interstitial O"}, "method": {"name": "DD-RSH-CAM supercell at one k-point, with the atoms held where r²SCAN left them after a search in PBEsol, and corrected for its size", "program": "VASP 6.6.1, with our DFT code for the band gap and the permittivities, and pydefect 0.10.1 for the correction", "known_error": "This sort of defect wasn't checked systematically, but donors' levels deeper than 0.1 eV were 0.4 eV from measured ones on average, and anion vacancies' 0.2 eV."}, "notes": ["Charges from +2 to −2 were calculated, in a supercell of 75 atoms whose images lie 10.2 Å apart. There, at one mean-value k-point, away from Γ, VASP relaxed 20 defect structures with PBEsol, and then, with r²SCAN, the best at each charge that the defect held. A relaxation stops, often at its first step in the second functional, once it is predicted to gain under 4 meV more in the first or 8 meV in the second, and that gain is counted. One that runs out of steps may have up to 50 meV left. The size correction (after Kumagai and Oba) uses a static permittivity of 17 to 26 by axis.", "Each charge's spin was chosen in PBEsol, at a k-point that splits degenerate levels, so a higher one may be the true one. Only its likeliest places were calculated, so a lower one may have been missed. Only the nearest neighbours are listed, so longer bonds may be left out.", "The remaining notes are on the crystal's structure and ground state.", "A real form can lie above another if it is made at high pressure or temperature. DFT can also misrank two forms, as r²SCAN puts rutile above anatase, and hcp Co above bcc.", "The gap in r²SCAN is typically 20 to 30% too narrow, by our tests."], "caution": "Some of these results are doubtful; see the notes after them.", "values": {"host_band_gap_eV": 6.93, "stable_charges": [1, 0, -2], "transition_levels": [{"charges": "+1/0", "above_valence_band_eV": 0.75, "below_conduction_band_eV": 6.17}, {"charges": "0/-2", "above_valence_band_eV": 3.44, "below_conduction_band_eV": 3.48}]}, "structure": {"cell": {"a": 13.947, "b": 3.489, "c": 8.613, "beta": 100.2}, "sites": [["Y", "4i", 0.1353, 0, 0.4875], ["Y", "4i", 0.1906, 0, 0.137], ["Y", "4i", 0.4671, 0, 0.1866], ["O", "2a", 0, 0, 0], ["O", "4i", 0.0291, 0, 0.6569], ["O", "4i", 0.2934, 0, 0.3767], ["O", "4i", 0.3254, 0, 0.0302], ["O", "4i", 0.3724, 0, 0.7177]], "relaxed_in": "r²SCAN", "starting_structure": "a calculated one from the Materials Project"}, "ground_state": {"method": "r²SCAN", "program": "our DFT code", "energy_above_hull_meV_per_atom": 34, "magnetic_order": "none"}, "notes_on_the_results": {"notes": ["VASP then ran DD-RSH-CAM on five of the defect's structures and on the perfect cell, with the atoms held. Those are the states that were stable in r²SCAN or might become so, and the hybrid hasn't tested any other charge. The valence-band top is the perfect cell's highest level, moved by r²SCAN's step from its k-point to the true top, and the gap of 6.9 eV is DD-RSH-CAM's by our DFT code. DD-RSH-CAM's share of exact exchange falls from 100% at short range to 25% at long range, which is the inverse of the crystal's electronic permittivity, and is half way between at 0.3 Å.", "As the Fermi level rises through the gap, the defect's charge goes from +1 to 0, then −2. (+1/0) lies 0.75 eV above the valence-band top and 6.17 eV below the conduction-band bottom. (0/−2) lies 3.44 eV above the valence-band top and 3.48 eV below the conduction-band bottom. It takes more than one electron at once (negative U), and there the charge −1 lies 0.22 eV higher.", "Counting from the valence-band top, the study from r²SCAN's energies, in HSE06's gap of 5.6 eV, has (+1/0) at 0.31 eV; (0/−2) at 2.41 eV. That puts (+1/0) 5.30 eV and (0/−2) 3.20 eV below HSE06's conduction-band bottom.", "At a charge of −2, it has 6 Y at 2.34 to 2.46 Å and 8 O at 2.47 to 2.85 Å. At a charge of 0, it has 1 O at 1.49 Å, and one O atom has moved 0.7 Å away from it. At a charge of +1, with one unpaired electron and 79% of the atoms' spin on two O, it has 1 O at 1.46 Å.", "At a charge of +1, DD-RSH-CAM leaves a force of 2.2 eV/Å, net of any in the perfect cell, on an atom, so that state might gain up to some tenths of an eV by relaxing.", "In the study in r²SCAN, the last hole at a charge of +1 is bound hardly more deeply, if at all, than one that traps itself in the perfect crystal, which gains 0.52 eV with its self-interaction avoided. So it may belong or pass to the host, and that charge may not be stable. In our tests on nine oxides of Zn, Cd or main-group metals, DD-RSH-CAM's gap was always wider than the measured one, by 0.7 eV on average. So this gap may be too wide, and levels may lie nearer one edge or both than is given.", "The remaining notes are on the crystal's structure and ground state.", "The crystal lies 34 meV per atom above another structure of this formula, a measured one (COD 1513300) in space group Ia-3."]}, "run_times": {"this_property": ["Our DFT code, r²SCAN DFPT permittivity and Born charges with their ground state (15 atoms, 60 k-points, further k-points of its own for the field's response): 17 s on 4 vCPUs (AMD EPYC).", "Our DFT code, RPA@r²SCAN dielectric matrix at one q-point with its ground state (15 atoms, 3 k-points, 860 empty bands, 150 eV screening cutoff): 9 s on 16 vCPUs (AMD EPYC).", "Our DFT code, DD-RSH-CAM single point (15 atoms, 36 k-points): 32 s on 16 vCPUs (AMD EPYC).", "Our DFT code, DD-RSH-CAM's screened stand-in single point with band energies (15 atoms, 36 k-points, bands at 3 k-points): 73 s on 16 vCPUs (AMD EPYC).", "Our DFT code, r²SCAN single point (15 atoms, 60 k-points): 8 s on 4 vCPUs (AMD EPYC).", "Our DFT code, HSE06 single point with band energies (15 atoms, 36 k-points, bands at 3 k-points): 51 s on 16 vCPUs (AMD EPYC).", "Our DFT code, r²SCAN single point with band energies (15 atoms, 108 k-points, bands at 4 k-points): 9 s on 4 vCPUs (AMD EPYC).", "Our DFT code, r²SCAN DFPT Γ-point phonons, permittivity and Born charges with their ground state (15 atoms, 60 k-points, further k-points of its own for the field's response): 31 s on 16 vCPUs (Intel Xeon).", "pydefect, finite-size charge corrections, 22 runs: 2 to 3 s each on 4 vCPUs, summing to 52 s.", "Its runs, timed or not, include those on the perfect crystal, and the semilocal search for the defect's structures."]}}